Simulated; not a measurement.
{"formula": "CaAg2ZnF8", "space_group": "P-1", "property": "refractive index and optical absorption", "method": {"name": "r²SCAN by independent particles, moved to HSE06's gap, without excitons, local fields, phonons or spin–orbit coupling", "program": "dft", "known_error": "We have no test on magnets, and in our tests on 54 other crystals with direct gaps over 1.2 eV, it missed the refractive index measured below the gap by 3% on average."}, "notes": ["The onsets share the error of HSE06's gap. We have no test on such magnets, and in our tests on 44 magnetic insulators of 3d metals HSE06 missed the measured gap by 0.7 eV on average.", "The remaining notes are on the crystal's structure and ground state.", "r²SCAN can choose the wrong magnetic order, or give one to a crystal that really has none."], "caution": "Some of these results are doubtful; see the notes after them.", "values": {"refractive_index_at_long_wavelengths": 1.68, "electronic_permittivity": 2.83, "refractive_index_at_589_nm": 1.77, "refractive_index_at_589_nm_by_polarisation": {"at 46° from c": 1.56, "at 48° from c": 1.83, "at 37° from a": 1.91}, "birefringence_at_long_wavelengths": 0.239, "birefringence_at_589_nm": 0.347, "abbe_number": 6.3, "onset_of_direct_absorption_at_1_per_μm_eV": 2.9, "onset_above_band_gap_eV": 0.04, "onset_of_direct_absorption_at_10_per_μm_eV": 3.06, "direct_absorption_at_589_nm_per_μm": 0, "efficiency_of_an_ideal_solar_cell_0.5_μm_thick_by_direct_absorption_percent": 5.7}, "structure": {"cell": {"a": 4.953, "b": 4.991, "c": 6.961, "alpha": 85.97, "beta": 86.69, "gamma": 87.41}, "sites": [["Ag", "2i", 0.4889, 0.4889, 0.2632], ["Ca", "1a", 0, 0, 0], ["Zn", "1b", 0, 0, 0.5], ["F", "2i", 0.1821, 0.8012, 0.732], ["F", "2i", 0.1847, 0.8038, 0.2732], ["F", "2i", 0.2843, 0.267, 0.4855], ["F", "2i", 0.3189, 0.2993, 0.9709]], "relaxed_in": "r²SCAN", "starting_structure": "a calculated one from the Alexandria database"}, "ground_state": {"method": "r²SCAN", "program": "dft", "energy_above_hull_meV_per_atom": 57, "magnetic_order": "antiferromagnetic"}, "notes_on_the_results": {"notes": ["Every transition is moved up by 1.77 eV, which makes the least direct gap 2.90 eV, as in HSE06. The band gap in HSE06 is 2.86 eV, and without phonons nothing is absorbed between the two.", "The transition across r²SCAN's least direct gap is forbidden or nearly so: its Kane energy 2|p|²/m is under 0.01 eV. No transition at that point up to 3.0 eV higher has a mean Kane energy of 1 eV.", "The polarisations' onsets lie close together: their spread, from where one reaches 1 per μm to where all do, is 0.01 eV.", "Up to 10 eV, the mean ε₂, smoothed, has peaks of 3.5 at 3.2 eV, 1.2 at 4.9 eV and 1.9 at 6.2 eV.", "Sunlight (AM1.5G) offers 2.7 mA/cm² above the band gap of 2.86 eV, of which a film 500 nm thick on a mirror, with no reflection at its front, absorbs 2.4. With only the radiative loss of a perfect absorber with that gap, a film's efficiency would be 5.7%. That is as uncertain as the absorption near the edge.", "The shift exceeds the gap that it corrects, so the strength of the absorption near the edge is uncertain. Where that absorption is strong, the index is uncertain too, even at long wavelengths. In a magnet one shift for all transitions is crude, and those within an ion's own shell, which colour many such crystals, are missing.", "The remaining notes are on the crystal's structure and ground state.", "Without a U, the gap in r²SCAN of a compound with moments on an open d shell can be several times too narrow."]}, "run_times": {"this_property": ["HSE06 single point with band energies (24 atoms, 30 k-points, bands at 9 k-points, spin-polarised): 98 s on 16 vCPUs (AMD EPYC).", "r²SCAN single point with independent-particle optics, 2 runs (24 atoms, 120 k-points, spin-polarised): 1.8 min (1 k-point for the optics, 42 empty bands) and 26 min (83 empty bands) on 16 vCPUs (AMD EPYC).", "Together these used 7.8 vCPU-hours."]}}